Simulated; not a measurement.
{"formula": "IrPt5Zn6", "space_group": "P2/m", "property": "electric field gradients and quadrupole couplings", "method": {"name": "r²SCAN", "program": "dft", "known_error": "These runs use's own PAW data, which differ from the ground state's."}, "notes": ["The gradients are for atoms at rest. Vzz is the tensor's principal value of largest size. A coupling is the size of eQVzz/h, for the isotope's tabulated quadrupole moment Q (Stone, IAEA, INDC(NDS)-0833, 2021). A site's number counts its element's sites in the structure's order.", "Spin–orbit coupling is left out, which can move the gradients at and beside Ir and Pt. In our tests it moved some heavy elements' by next to nothing, and Bi's in Bi₂Se₃ by over half."], "structure": {"cell": {"a": 4.455, "b": 5.745, "c": 6.677, "beta": 99.46}, "sites": [["Ir", "1a", 0, 0, 0], ["Pt", "1b", 0, 0.5, 0], ["Pt", "2m", 0.3321, 0, 0.6659], ["Pt", "2n", 0.3301, 0.5, 0.6633], ["Zn", "2j", 0.5, 0.2473, 0], ["Zn", "4o", 0.1669, 0.2472, 0.3296]], "relaxed_in": "r²SCAN", "starting_structure": "a calculated one from the Alexandria database"}, "values": {"sites": {"Ir": {"Vzz_1e21_V_per_m2": 19.1, "asymmetry": 0.23, "Vzz_axis": "at 51° to its shortest bond (to Zn)", "isotope": "191Ir", "quadrupole_coupling_size_MHz": 377, "highest_NQR_line_MHz": 190}, "Pt1": {"Vzz_1e21_V_per_m2": 20.2, "asymmetry": 0.73}, "Pt2": {"Vzz_1e21_V_per_m2": 16.4, "asymmetry": 0.45}, "Pt3": {"Vzz_1e21_V_per_m2": 16.2, "asymmetry": 0.08}, "Zn1": {"Vzz_1e21_V_per_m2": -2.36, "asymmetry": 0.11, "isotope": "67Zn", "quadrupole_coupling_size_MHz": 6.96, "highest_NQR_line_MHz": 2.08}, "Zn2": {"Vzz_1e21_V_per_m2": -2.16, "asymmetry": 0.33, "isotope": "67Zn", "quadrupole_coupling_size_MHz": 6.37, "highest_NQR_line_MHz": 1.87}}}, "ground_state": {"method": "r²SCAN", "program": "dft", "energy_above_hull_meV_per_atom": 15, "magnetic_order": "none"}, "notes_on_the_results": {"notes": ["By Löwdin's projections in the DFT code, Ir's d orbitals hold 8.54 electrons, and dxy + dx²−y² − (dxz + dyz)/2 − dz² is −0.08, with z along the axis of Vzz. These counts move charge from anions to cations, so they compare only between sites with like neighbours, and to about 0.03 electron. A positive imbalance makes Vzz more positive, but uneven p orbitals, which aren't counted, often outweigh it.", "The gradient at Pt1, Pt2 and Pt3 is what is left of large parts that cancel.", "The gradient at Ir is less sure than the known error says.", "At Pt1, Pt2, Pt3, Zn1 and Zn2, a coarser mesh of k-points may change the gradient by up to a quarter, or by 0.04 × 10²¹ V/m² where it is small.", "We haven't compared a gradient at Pt1, Pt2 and Pt3 with measurement, so the known error doesn't cover it."]}, "run_times": {"this_property": ["r²SCAN single point with electric field gradients (12 atoms, 1,080 k-points): 29 s on 16 vCPUs (Intel Xeon).", "r²SCAN single point with electric field gradients on a coarser k-mesh as a check (12 atoms, 528 k-points): 86 s on 4 vCPUs (Intel Xeon).", "r²SCAN single point (12 atoms, 528 k-points): 30 s on 16 vCPUs (AMD EPYC).", "Together these used 21 vCPU-minutes."]}}